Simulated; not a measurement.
{"formula": "LiBaPuS3", "space_group": "Cmcm", "property": "Bader charges", "method": {"name": "r²SCAN, with Bader's analysis of the density", "program": "our DFT code", "known_error": "In our tests on over 100 crystals, our DFT code's and VASP's mean charges of an element differed by 0.01 e in the median, and by about 0.3 e at most, in perchlorates, where our DFT code's match a calculation with all the electrons."}, "notes": ["A Bader charge is not an oxidation state: in a salt it's usually smaller, and in an alloy it also counts how the atoms share the space.", "Our own script averages the atoms' charges, and gives any maximum of the density on a bond between two like atoms of a non-metal or metalloid to those atoms.", "The values leave out spin–orbit coupling.", "The remaining notes are on the crystal's structure and ground state.", "A partly filled 5f shell has several states in r²SCAN, and a calculation can end in one that is up to 0.1 eV per atom above the lowest, with another gap and another ranking of the magnetic orders.", "r²SCAN puts the filled 5f levels of plutonium too high and the empty ones too low, so the real gap may be much wider than r²SCAN's.", "The ground state's two gaps alone don't show whether spin–orbit coupling has inverted the bands.", "With spin–orbit coupling a gap in r²SCAN is usually too narrow, unless the bands are inverted, so it needn't be nearer the real one than the gap without.", "r²SCAN can choose the wrong magnetic order, or give one to a crystal that really has none."], "caution": "The crystal's structure or ground state is in some doubt; see the notes after the results.", "structure": {"cell": {"a": 4.186, "b": 13.483, "c": 10.507}, "sites": [["Li", "4c", 0, 0.4726, 0.25], ["Ba", "4c", 0, 0.7458, 0.25], ["Pu", "4a", 0, 0, 0], ["S", "4c", 0, 0.068, 0.25], ["S", "8f", 0, 0.3692, 0.0652]], "relaxed_in": "r²SCAN", "starting_structure": "a calculated one from the Open Quantum Materials Database"}, "values": {"mean_charges_e": {"Li": 0.87, "Ba": 1.51, "Pu": 1.81, "S": -1.4}, "mean_basin_volumes_Å3": {"Li": 3.4, "Ba": 27.2, "Pu": 20.5, "S": 32.4}}, "ground_state": {"method": "r²SCAN", "program": "our DFT code", "energy_above_hull_meV_per_atom": 0, "magnetic_order": "antiferromagnetic", "kind_of_order_is_decided_in_this_method": false}, "notes_on_the_results": {"notes": ["The remaining notes are on the crystal's structure and ground state.", "The ground state's moments on plutonium are the spins alone, without the orbital moments that spin–orbit coupling brings. The real moments on plutonium, and their order, may be quite different, or they may vanish."]}, "run_times": {"this_property": ["Our DFT code, r²SCAN single point with Bader charges (24 atoms, 96 k-points, spin-polarised): 2.7 min on 16 vCPUs (Intel Xeon)."]}}